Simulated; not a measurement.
{"fragment": "CH2CH2OH", "formula": "C2H5O", "covered_by": "Me-amd*, 4 in the cell, or 2.5 a nm²", "abbreviations": {"Me-amd": "N,N'-dimethylacetamidinate, C4H9N2"}, "face": "Rh(111)", "about": "Part of a network of reactions for the thermal atomic layer deposition of Rh on itself. The slab was cut from the crystal at rev-vdW-DF2's lattice (a = 3.811 Å), and is 6.6 Å thick, with its lowest 50% of atoms held. In rev-vdW-DF2's tests of this slab with Cl, CO and an adatom, a finer k-mesh than the energies' moved an energy of adsorption by up to 0.01 eV (0.6%), a wider cell (where the site was the same) by 0.04 eV (2.1%), and more held layers by 0.06 eV (3.0%), where the percentages are of those energies' mean size. The clean slab has no moment in rev-vdW-DF2, but r²SCAN+rVV10 has a magnetic state that is 3 meV an atom lower, which isn't used.", "method": "Plane-wave PAW DFT in our DFT code. rev-vdW-DF2 made the structures and vibrations, from starts that learned potentials proposed, and r²SCAN+rVV10, optB88-vdW and RPBE are single points on those structures. optB88-vdW is close kin to rev-vdW-DF2, so their agreement shows little. RPBE has no dispersion, so it binds large fragments too weakly, to the slab and to each other. A star marks what is adsorbed. Energies are electronic, with no zero-point energy unless they say so. PET-MAD ran with D3 dispersion. The slab is Rh100, with its lowest 50 atoms held, in a cell of 1.57 nm² by 25 Å, with a dipole correction. Its k-mesh is 2×2 shifted for structures and 3×3 for energies, which are extrapolated from a Gaussian smearing of 0.2 eV. Each energy had a search for lower electronic states. rev-vdW-DF2's also tested for a magnet, and the other methods have spin only where it found one. In a bond or a structure the slab's atoms are marked (s) and the layer's (l), and z is from the slab's highest atom under the layer alone. Atoms count as bonded within 1.22 times the sum of their covalent radii plus 0.1 Å, and hollows of different stacking aren't told apart. Wavenumbers are with the slab held still, so by the reduced mass the stretch of a bond to one of its atoms is too low, by up to about half where that atom is much the lighter. The layer is held still too, so the stretch of a heavy atom's bond to one of its light atoms can be several times too low. The layer's copies are spectators, and whatever the equation names is added to them. Every structure has that same count, which stay whole on the slab but are arranged anew, and its energy is taken against the layer alone, as its own search arranged it, which needn't be the lowest way. What is added can squeeze the spectators into the rest of a small cell, which can cost more than on a wide face at this coverage. Only a metal atom that is added, bare or in a complex, may bond to spectators, and not if one of its ligands is their like. Any other bond to one counts as another species, and so as another step. Whether such a layer would form, or last at a process's temperature, isn't tested here.", "the_layer_alone_in_rev-vdW-DF2": {"copies_by_their_bonds": {"N to 1 Rh (×2)": 4}}, "known_errors": ["Against 9 binding energies of H, O and small molecules on Ru, Rh and Ir, derived from measurements, the mean absolute error was 0.33 eV (29% of the mean size) in rev-vdW-DF2, 0.49 (43%) in r²SCAN+rVV10, 0.33 (29%) in optB88-vdW and 0.29 (25%) in RPBE. In rev-vdW-DF2, all of them were too strong. RPBE's error is mostly that of NH₃ and two alkanes, which it binds too weakly or not at all. In rev-vdW-DF2, 7 differences between them of over 0.2 eV (0.61 on average) were 25% off, and 100% had the right sign. So rev-vdW-DF2 missed our pass mark (0.2 eV and 25%, with differences under 50% off and 85% right in sign). Trends between faces are barely tested. No measured case had a halogen, a precursor or a large ligand, or was on Mo or a compound.", "That check is of clean faces. Among spectators only two values were checked, water's binding among O on Ru and CO's barrier to burning among O on Rh (with 0.44 of a layer, against the measured 0.5), and the mean absolute error was 0.18 eV (20% of the mean size) in rev-vdW-DF2, 0.33 (37%) in r²SCAN+rVV10, 0.18 (21%) in optB88-vdW and 0.27 (30%) in RPBE. These are too few for a pass.", "A lower arrangement may exist. A fragment that is no step's reactant has seldom had such a start.", "Of 161 random states and tops on covered faces, a search twice as long from another seed found one lower by over 0.1 eV for 29 (18%), by 1.12 eV at most, and only a higher one for 25. It found one for 1 of the 2 that had none.", "In 14 random cases with no spin in the narrower cells, VASP's r²SCAN+rVV10 gave the saddles' heights over their two ends within 0.008 eV of this program's on average (1.0% of their mean size), and 0.04 eV at worst."], "search": "The learned potential PET-MAD relaxed 73 starts, and then 32 changes to the lowest. Some were set aside, as it broke up (5 starts); a spectator broke up (2 starts). Another learned potential relaxed the lowest again. DFT relaxed 4 of the proposed structures.", "reaction": "2 CH4(g) + H2O(g) → CH2CH2OH* + 2.5 H2(g)", "its_energy_eV": {"covered": {"rev-vdW-DF2": 1.52, "r²SCAN+rVV10": 1.48, "optB88-vdW": 1.43, "RPBE": 3.36, "range": "1.93 eV, 99% of their mean size (0.09 eV without RPBE)", "signs": "agree"}, "clean": {"rev-vdW-DF2": 1.39, "r²SCAN+rVV10": 1.38, "optB88-vdW": 1.34, "RPBE": 2.63}}, "rise_from_the_clean_face_eV": {"rev-vdW-DF2": 0.13, "r²SCAN+rVV10": 0.1, "optB88-vdW": 0.09, "RPBE": 0.73, "range": "0.64 eV, 244% of their mean size (0.04 eV without RPBE)", "signs": "agree"}, "in_rev-vdW-DF2": {"bonded": "C to 1 Rh; O to 1 Rh", "bonded_on_the_clean_face": "C to 1 Rh; O to 1 Rh", "bonds_to_the_slab_Å": {"C1–Rh(s)": [2.11], "O7–Rh(s)": [2.3]}, "own_bonds_Å": {"C1–H2": 1.11, "C1–H3": 1.1, "C1–C4": 1.51, "C4–H5": 1.11, "C4–H6": 1.11, "C4–O7": 1.45, "O7–H8": 1.0}, "bader_charge_e": -0.18, "bader_charges_e": {"C1": -0.14, "H2": -0.01, "H3": 0.0, "C4": 0.44, "H5": -0.02, "H6": 0.02, "O7": -1.05, "H8": 0.57}, "work_function_eV": {"the_layer_alone": 3.09, "with_it": 3.03}, "wavenumbers_cm-1": "119 153 194 209 267 387 484 642 775 851 880 1009 1044 1095 1200 1292 1377 1403 1421 2812 2866 2887 2983 3102", "to_the_nearest_spectators_Å": ["H8–N(l) 1.82", "H6–C(l) 2.60", "H2–H(l) 2.87"], "structure_Å": "C1 0.00 0.00 2.01; H2 0.40 -1.02 2.18; H3 -0.98 0.06 2.51; C4 0.98 1.00 2.58; H5 0.99 0.98 3.69; H6 2.01 0.80 2.23; O7 0.68 2.37 2.19; H8 -0.32 2.42 2.16; Rh(s) -0.41 0.35 -0.03; Rh(s) 0.90 2.73 -0.07; N(l) -2.11 2.74 2.06; C(l) 4.41 1.70 2.68; H(l) 2.00 -2.93 3.60"}, "notes": ["Some of the clean face's values are from a cell of another width."], "run_times": ["a search for a fragment's layers with the learned potential PET-MAD (220 atoms): 6,507 s on 16 vCPUs (AMD EPYC).", "anneals by molecular dynamics, and relaxations with a learned potential, and not DFT (160 atoms): 91 s on one shared H100.", "relaxations with a learned potential, and not DFT, 2 runs (160 to 168 atoms): 2 s each on one shared H100.", "rev-vdW-DF2 relaxation of a slab in our DFT code, 8 runs (160 to 168 atoms): 304 to 678 s each on 16 vCPUs (AMD EPYC, Intel Xeon).", "rev-vdW-DF2 single point on a slab in our DFT code, with a search for lower electronic states, 4 runs (160 to 168 atoms): 145 to 2,076 s each on 16 vCPUs (AMD EPYC, Intel Xeon).", "a search for a fragment's poses with the learned potential PET-MAD (108 atoms): 574 s on 16 vCPUs (Intel Xeon).", "a search for a fragment's poses among spectators with the learned potential PET-MAD (168 atoms): 1,097 s on 16 vCPUs (AMD EPYC).", "r²SCAN+rVV10 single point on a slab in our DFT code, with a search for lower electronic states, 2 runs (160 to 168 atoms): 426 to 460 s each on 16 vCPUs (AMD EPYC).", "optB88-vdW single point on a slab in our DFT code, with a search for lower electronic states, 2 runs (160 to 168 atoms): 123 to 151 s each on 16 vCPUs (AMD EPYC, Intel Xeon).", "RPBE single point on a slab in our DFT code, with a search for lower electronic states, 2 runs (160 to 168 atoms): 175 to 230 s each on 16 vCPUs (AMD EPYC, Intel Xeon).", "rev-vdW-DF2 force constants of an adsorbate by finite differences in our DFT code, 2 runs (168 atoms): 1,009 to 1,485 s each on 16 vCPUs (AMD EPYC, Intel Xeon)."]}